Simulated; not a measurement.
{"material": "amorphous SiO₂/largely crystalline HfO₂ with an oxide layer of 75% Sc and 25% Ga", "family": "dipole layers between amorphous silica and largely crystalline hafnia", "design": {"dopant": "Ga", "codopant": "Sc", "share": 75}, "added_cations_1e14_per_cm2": {"Ga": 1.81, "Sc": 5.44}, "method": "Learned potentials made this structure. NEP89 quenched the two films, and PET-MAD relaxed them, and then, with every mass set to 25 u, melted the middle of the stack at 5000 K, held it at 3200 K for 4.5 ps, cooled it to 1400 K in 9 ps and then to 100 K, and relaxed it. r²SCAN at 500 eV (PAW, Γ point, dipole correction) then relaxed it for up to 12 steps, towards 0.12 eV/Å. Atoms tagged 0 stayed where the potentials put them, and those tagged 2 moved as one body. The undoped stacks' and crystalline oxides' values were calculated beforehand in the DFT code, with the same PAW files. A threshold shift is the vacuum step of a blank, which is the same stack with a layer of HfO₂, less this stack's.", "check_against_measurements": "This method missed its check: for six elements, differences between mean shifts were 0.32 V off, where 0.25 was allowed and predicting no change gives 0.44. That supports a large change's direction, and not its size. The other quantities are unchecked. No measured shift was compared for Ga. Measured with Sc alone, in other stacks: −0.05 V for a whole film of its oxide, with fixed charge taken out (Adachi et al., ECS Transactions 11(4), 157, 2007).", "limits": "There is no silicon channel, gate metal or fixed charge, and the layer was put at the interface by hand. The potentials have no explicit long-range electrostatics. PET-MAD's energies favour large dipoles more than r²SCAN's do, so it probably exaggerates differences between layers. The slab's free faces can set its gap. The melt's height is fixed by an assumed volume for each oxide, which the added thickness mostly repeats.", "note": "This is one small glass. Its step scatters from glass to glass by 0.6 to 1.2 V, depending on the layer, so only the mean of many is a prediction. A state's shares are as the DFT code divides it among the atoms, and another division would give other shares.", "zero_of_the_shifts": "The blank only adds HfO₂ to HfO₂, which should shift nothing, yet its vacuum step lies 0.26 ± 0.05 V from that of the stack with no layer, for an unknown cause. So the zero of these shifts is unsure by about that much, and those from the blank were mostly more negative than the measured ones. This layer's mean shift is negative from the blank and positive from the stack with no layer, so the calculation doesn't show which way it moves a threshold.", "threshold_shift_of_all_cells_V": {"mean": -0.206, "standard_error": 0.065, "cells": 125, "mean_from_the_stack_with_no_layer": 0.062}, "r2SCAN": {"vacuum_step_hafnia_less_silica_eV": 0.258, "slab_gap_eV": 4.493, "highest_filled_state_shares": {"Si": 0.0, "O": 0.94, "Hf": 0.05, "Sc": 0.01, "Ga": 0.0}, "lowest_empty_state_shares": {"Si": 0.02, "O": 0.31, "Hf": 0.12, "Sc": 0.53, "Ga": 0.02}, "threshold_shift_V": -0.654, "largest_force_left_eV_per_angstrom": 0.096, "dopants": {"Ga": {"effective_coordination_number": 4.4, "oxygen_bond_angstrom": 1.871, "share_of_its_oxygens_on_Si": 0.33, "share_of_its_oxygens_on_Hf": 0.44}, "Sc": {"effective_coordination_number": 4.7, "oxygen_bond_angstrom": 2.056, "share_of_its_oxygens_on_Si": 0.32, "share_of_its_oxygens_on_Hf": 0.64}}, "Si_O_Si_bridges": 42, "oxygens_on_one_Si": 12, "O_O_bonds": 0}, "structure_from_the_learned_potentials": {"cell_angstrom": [10.5, 10.5, 30.0], "elements": "Si O O Si Si Si Si O O Si Si O Si O O O O O O Si O O Si O O O O Si O Si O Si O O O O O O Si O O O Si O Si O Si Si O Si O Si Si O O Si O O O O O O O Si O Si O O O O O O O O O O Hf O O O O O O Hf Hf O Hf Hf Hf Hf O Hf O O Hf Hf Hf O O O O O O Hf Hf O O O O O O O Hf O O Hf O O O O O Hf O Hf O O O O O O O Hf O Hf O Hf Hf O O O Hf O Hf Hf O O O Sc Sc O Ga O O O Ga Sc O O O O Sc O Sc Sc", "tags": "11100111110010101000110110011010100010101011100001110010100110110111010111121121121111111211121121112122112111212211122121112212122112112111221111111111111111111111", "positions_angstrom": [[9.047, 2.432, 11.81], [3.449, 5.008, 10.4], [4.407, 7.355, 10.746], [3.596, 3.694, 6.806], [5.059, 10.08, 8.626], [9.033, 7.0, 13.236], [4.35, 4.816, 13.501], [10.424, 1.269, 15.02], [0.228, 2.357, 11.886], [3.264, 6.348, 11.179], [6.963, 6.134, 8.393], [6.933, 4.547, 8.684], [9.537, 10.194, 11.329], [4.485, 0.013, 5.415], [9.282, 5.728, 14.211], [4.47, 0.942, 7.93], [0.615, 4.858, 11.802], [0.477, 1.61, 8.073], [4.698, 9.013, 7.478], [1.615, 8.083, 7.265], [5.617, 5.67, 14.056], [10.185, 6.051, 9.583], [4.222, 6.594, 6.759], [8.393, 3.496, 10.78], [3.614, 4.2, 14.769], [10.227, 4.294, 7.415], [6.672, 10.283, 8.792], [4.678, 8.855, 11.308], [4.822, 3.78, 12.39], [5.058, 1.201, 6.412], [9.108, 3.406, 13.175], [3.952, 9.093, 6.014], [10.15, 0.116, 9.909], [4.401, 7.62, 5.478], [2.312, 8.982, 6.055], [0.42, 6.954, 7.192], [3.756, 7.629, 15.63], [8.428, 6.353, 7.691], [3.025, 3.686, 9.63], [5.656, 6.439, 7.501], [0.164, 10.04, 12.454], [4.059, 3.789, 8.353], [0.269, 3.693, 12.84], [3.394, 2.447, 10.591], [7.26, 3.258, 9.623], [4.502, 2.638, 5.962], [7.608, 0.792, 7.893], [0.862, 3.185, 7.89], [8.03, 2.126, 8.765], [7.415, 7.882, 11.081], [3.353, 6.018, 12.806], [0.394, 6.256, 11.02], [9.959, 5.845, 7.931], [2.048, 3.235, 6.79], [8.691, 8.862, 10.967], [10.395, 0.1, 8.326], [7.022, 7.083, 9.726], [1.39, 3.783, 9.316], [3.802, 5.15, 6.157], [4.357, 9.828, 10.047], [3.798, 9.03, 12.651], [8.996, 0.065, 7.464], [6.888, 2.635, 14.848], [4.79, 2.434, 11.462], [0.916, 9.347, 8.066], [7.692, 5.948, 17.729], [5.969, 2.642, 10.354], [6.253, 8.868, 11.612], [6.688, 1.162, 6.577], [1.83, 7.0, 10.852], [2.917, 7.122, 7.673], [7.75, 6.795, 12.26], [3.52, 7.745, 21.026], [1.149, 0.816, 20.347], [6.21, 10.155, 17.965], [6.652, 0.279, 24.585], [5.44, 6.361, 15.884], [9.433, 2.833, 19.672], [8.582, 6.055, 22.944], [7.994, 0.108, 15.693], [1.474, 4.804, 16.981], [9.846, 4.015, 22.203], [8.262, 1.814, 17.498], [8.232, 8.729, 15.986], [2.512, 6.564, 16.96], [8.467, 4.827, 18.542], [2.716, 8.91, 19.462], [7.489, 3.061, 18.995], [0.122, 2.366, 21.229], [5.18, 5.855, 23.454], [9.041, 7.484, 20.752], [5.526, 2.355, 21.516], [6.053, 3.946, 20.056], [3.492, 9.447, 23.412], [7.002, 10.106, 19.802], [10.254, 5.963, 21.586], [7.518, 7.633, 22.238], [3.531, 10.473, 20.467], [3.34, 2.635, 17.423], [4.198, 5.423, 17.116], [6.564, 4.857, 24.428], [1.42, 3.491, 19.837], [0.284, 7.556, 22.708], [5.412, 9.898, 23.394], [5.092, 6.744, 20.002], [6.375, 8.385, 20.578], [7.326, 2.722, 22.495], [6.069, 6.166, 21.682], [0.778, 2.022, 17.686], [3.702, 5.293, 19.811], [1.904, 2.518, 22.329], [0.071, 5.896, 19.439], [2.656, 0.59, 22.157], [5.978, 7.926, 23.564], [2.982, 10.297, 17.937], [10.065, 7.992, 18.86], [6.645, 1.549, 19.909], [6.297, 0.311, 21.777], [4.538, 4.142, 22.431], [9.828, 9.4, 17.214], [3.426, 6.587, 23.956], [2.841, 4.146, 21.31], [6.326, 6.368, 18.428], [9.856, 0.876, 16.805], [8.461, 9.313, 22.856], [9.805, 0.847, 22.3], [9.63, 4.128, 16.341], [8.817, 2.442, 24.534], [8.669, 7.216, 17.495], [1.753, 5.681, 21.922], [4.372, 1.333, 22.981], [0.03, 4.108, 18.38], [3.844, 2.553, 20.169], [8.094, 0.971, 23.415], [1.434, 7.833, 17.994], [10.11, 9.374, 21.644], [8.218, 4.098, 23.629], [8.981, 9.766, 19.775], [0.904, 8.53, 20.258], [4.092, 7.866, 18.398], [2.376, 7.714, 22.712], [1.371, 9.645, 22.46], [6.53, 1.43, 16.293], [2.48, 1.531, 18.904], [2.461, 1.642, 14.062], [6.302, 8.159, 16.077], [7.244, 5.464, 16.237], [4.545, 3.882, 18.501], [3.91, 0.303, 13.832], [0.998, 3.926, 14.237], [0.268, 5.25, 15.368], [4.933, 0.335, 15.575], [6.084, 3.04, 17.508], [1.336, 6.742, 15.238], [0.973, 0.435, 13.82], [2.512, 7.877, 13.99], [10.281, 7.172, 12.214], [2.112, 9.641, 14.516], [8.885, 8.259, 14.223], [8.503, 0.933, 11.759], [8.128, 4.075, 14.952], [4.907, 1.135, 12.359], [2.375, 2.953, 15.619], [4.661, 9.374, 16.965]]}, "structure_after_r2SCAN": {"cell_angstrom": [10.5, 10.5, 30.0], "elements": "Si O O Si Si Si Si O O Si Si O Si O O O O O O Si O O Si O O O O Si O Si O Si O O O O O O Si O O O Si O Si O Si Si O Si O Si Si O O Si O O O O O O O Si O Si O O O O O O O O O O Hf O O O O O O Hf Hf O Hf Hf Hf Hf O Hf O O Hf Hf Hf O O O O O O Hf Hf O O O O O O O Hf O O Hf O O O O O Hf O Hf O O O O O O O Hf O Hf O Hf Hf O O O Hf O Hf Hf O O O Sc Sc O Ga O O O Ga Sc O O O O Sc O Sc Sc", "tags": "11100111110010101000110110011010100010101011100001110010100110110111010111121121121111111211121121112122112111212211122121112212122112112111221111111111111111111111", "positions_angstrom": [[8.982, 2.474, 11.829], [3.405, 5.07, 10.351], [4.341, 7.392, 10.74], [3.596, 3.694, 6.806], [5.059, 10.08, 8.626], [8.941, 7.089, 13.218], [4.288, 4.868, 13.477], [10.263, 1.348, 15.0], [0.153, 2.407, 11.962], [3.199, 6.385, 11.165], [6.963, 6.134, 8.393], [6.933, 4.547, 8.684], [9.466, 10.229, 11.311], [4.485, 0.013, 5.415], [9.161, 5.825, 14.197], [4.47, 0.942, 7.93], [0.533, 4.901, 11.814], [0.477, 1.61, 8.073], [4.698, 9.013, 7.478], [1.615, 8.083, 7.265], [5.489, 5.792, 14.058], [10.161, 6.062, 9.579], [4.222, 6.594, 6.759], [8.388, 3.532, 10.76], [3.54, 4.191, 14.702], [10.227, 4.294, 7.415], [6.672, 10.283, 8.792], [4.614, 8.888, 11.309], [4.842, 3.879, 12.35], [5.058, 1.201, 6.412], [8.986, 3.473, 13.176], [3.952, 9.093, 6.014], [10.13, 0.125, 9.904], [4.401, 7.62, 5.478], [2.312, 8.982, 6.055], [0.42, 6.954, 7.192], [3.556, 7.762, 15.593], [8.428, 6.353, 7.691], [3.019, 3.714, 9.629], [5.656, 6.439, 7.501], [0.073, 10.07, 12.447], [4.059, 3.789, 8.353], [0.151, 3.773, 12.88], [3.386, 2.502, 10.614], [7.255, 3.26, 9.619], [4.502, 2.638, 5.962], [7.608, 0.792, 7.893], [0.862, 3.185, 7.89], [8.03, 2.126, 8.765], [7.35, 7.916, 11.056], [3.254, 6.038, 12.781], [0.331, 6.299, 11.031], [9.959, 5.845, 7.931], [2.048, 3.235, 6.79], [8.615, 8.906, 10.932], [10.395, 0.1, 8.326], [6.978, 7.114, 9.699], [1.39, 3.783, 9.316], [3.802, 5.15, 6.157], [4.332, 9.855, 10.035], [3.71, 9.084, 12.626], [8.996, 0.065, 7.464], [6.676, 2.796, 14.798], [4.788, 2.498, 11.476], [0.916, 9.347, 8.066], [7.436, 6.112, 17.685], [5.967, 2.652, 10.357], [6.188, 8.883, 11.616], [6.688, 1.162, 6.577], [1.763, 7.042, 10.85], [2.917, 7.122, 7.673], [7.693, 6.818, 12.212], [3.214, 7.882, 20.979], [0.843, 1.002, 20.327], [5.901, 10.336, 17.939], [6.317, 0.449, 24.541], [5.231, 6.509, 15.875], [9.125, 2.987, 19.628], [8.247, 6.226, 22.901], [7.751, 0.252, 15.638], [1.234, 4.975, 17.002], [9.511, 4.185, 22.16], [7.986, 1.983, 17.442], [8.017, 8.876, 15.913], [2.301, 6.725, 16.953], [8.178, 4.989, 18.517], [2.416, 9.031, 19.417], [7.185, 3.22, 18.938], [-0.211, 2.536, 21.203], [4.845, 6.026, 23.41], [8.724, 7.658, 20.715], [5.193, 2.533, 21.478], [5.741, 4.152, 19.968], [3.158, 9.617, 23.369], [6.684, 10.282, 19.777], [9.917, 6.13, 21.561], [7.184, 7.804, 22.195], [3.198, 10.613, 20.423], [3.052, 2.744, 17.395], [3.952, 5.537, 17.043], [6.229, 5.027, 24.385], [1.11, 3.658, 19.812], [-0.051, 7.726, 22.665], [5.077, 10.068, 23.35], [4.804, 6.871, 19.951], [6.045, 8.544, 20.519], [6.991, 2.892, 22.451], [5.746, 6.325, 21.638], [0.482, 2.148, 17.688], [3.379, 5.448, 19.744], [1.569, 2.689, 22.286], [-0.239, 6.064, 19.418], [2.321, 0.76, 22.113], [5.643, 8.096, 23.521], [2.688, 10.425, 17.898], [9.781, 8.136, 18.83], [6.352, 1.734, 19.89], [5.963, 0.481, 21.734], [4.203, 4.312, 22.388], [9.562, 9.563, 17.186], [3.091, 6.757, 23.913], [2.504, 4.322, 21.266], [6.047, 6.559, 18.33], [9.585, 1.03, 16.77], [8.126, 9.483, 22.812], [9.47, 1.017, 22.256], [9.401, 4.238, 16.319], [8.482, 2.613, 24.49], [8.426, 7.361, 17.425], [1.418, 5.852, 21.878], [4.038, 1.503, 22.937], [-0.255, 4.262, 18.368], [3.533, 2.706, 20.132], [7.759, 1.141, 23.371], [1.147, 7.949, 17.968], [9.777, 9.544, 21.61], [7.884, 4.268, 23.586], [8.645, 9.941, 19.737], [0.589, 8.743, 20.205], [3.788, 7.983, 18.328], [2.041, 7.884, 22.668], [1.036, 9.816, 22.417], [6.286, 1.588, 16.232], [2.175, 1.653, 18.877], [2.293, 1.728, 13.997], [6.097, 8.314, 16.042], [7.028, 5.585, 16.201], [4.238, 4.013, 18.451], [3.745, 0.385, 13.771], [0.855, 4.037, 14.279], [0.096, 5.355, 15.402], [4.683, 0.483, 15.536], [5.78, 3.162, 17.455], [1.171, 6.846, 15.191], [0.819, 0.519, 13.81], [2.34, 7.953, 13.938], [10.216, 7.233, 12.215], [1.982, 9.724, 14.468], [8.725, 8.363, 14.167], [8.44, 0.978, 11.727], [7.918, 4.23, 14.914], [4.87, 1.206, 12.38], [2.223, 3.031, 15.562], [4.392, 9.532, 16.922]]}, "run_times": ["melt and quench of 2 cells with the learned potential PET-MAD, 64 runs (164 atoms): 4,152 to 5,146 s each on 4 vCPUs (AMD EPYC).", "r²SCAN relaxation, 127 runs (164 atoms): 97 to 1,127 s each on 16 vCPUs (AMD EPYC, Intel Xeon).", "HSE06 single point, 4 runs (164 atoms): 407 to 981 s each on 16 vCPUs (AMD EPYC, Intel Xeon)."]}